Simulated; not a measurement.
{"material": "amorphous SiO₂/largely crystalline HfO₂ with an oxide layer of 50% Gd and 50% Y", "family": "dipole layers between amorphous silica and largely crystalline hafnia", "design": {"dopant": "Y", "codopant": "Gd", "share": 50}, "added_cations_1e14_per_cm2": {"Gd": 3.63, "Y": 3.63}, "method": "Learned potentials made this structure. NEP89 quenched the two films, and PET-MAD relaxed them, and then, with every mass set to 25 u, melted the middle of the stack at 5000 K, held it at 3200 K for 4.5 ps, cooled it to 1400 K in 9 ps and then to 100 K, and relaxed it. r²SCAN in VASP at 420 eV (PAW, Γ point, dipole correction) then relaxed it for up to 12 steps, towards 0.12 eV/Å. Atoms tagged 0 stayed where the potentials put them, and those tagged 2 moved as one body. A threshold shift is the vacuum step of a blank, which is the same stack with a layer of HfO₂, less this stack's. The learned potential is poor for open 4f shells, so it melted Y in place of Gd, and only the DFT relaxation tells the two apart. There Gd is trivalent, with its 4f electrons held in the core, so their levels are left out of the gap. Our DFT code has no PAW file of Eu, Gd or Yb with 4f in the core, so VASP calculated these cells. The undoped ones are our DFT code's.", "check_against_measurements": "This method missed its check: for six elements, differences between mean shifts were 0.32 V off, where 0.25 was allowed and predicting no change gives 0.44. That supports a large change's direction, and not its size. The other quantities are unchecked. Measured with Gd alone, in other stacks: about −0.35 V from a cap of unknown dose, though +0.11 V without the gate's silicon overlayer (Caraveo-Frescas et al., Applied Physics Letters, 2012). Measured with Y alone, in other stacks: −0.14 V for 0.1 nm of its oxide, and −0.22 V for 0.7 nm (Zheng et al., IEEE Transactions on Electron Devices, 2022).", "limits": "There is no silicon channel, gate metal or fixed charge, and the layer was put at the interface by hand. The potentials have no explicit long-range electrostatics. PET-MAD's energies favour large dipoles more than r²SCAN's do, so it probably exaggerates differences between layers. The slab's free faces can set its gap. The melt's height is fixed by an assumed volume for each oxide, which the added thickness mostly repeats.", "note": "This is one small glass. Its step scatters from glass to glass by 0.6 to 1.2 V, depending on the layer, so only the mean of many is a prediction. A state's shares are of its weight inside VASP's PAW spheres, and another division would give other shares.", "zero_of_the_shifts": "The blank only adds HfO₂ to HfO₂, which should shift nothing, yet its vacuum step lies 0.26 ± 0.05 V from that of the stack with no layer, for an unknown cause. So the zero of these shifts is unsure by about that much, and those from the blank were mostly more negative than the measured ones.", "threshold_shift_of_all_cells_V": {"mean": -0.5, "standard_error": 0.072, "cells": 128, "mean_from_the_stack_with_no_layer": -0.236}, "r2SCAN": {"vacuum_step_hafnia_less_silica_eV": -0.722, "slab_gap_eV": 3.781, "highest_filled_state_shares": {"Si": 0.0, "O": 0.92, "Hf": 0.0, "Gd": 0.05, "Y": 0.02}, "lowest_empty_state_shares": {"Si": 0.0, "O": 0.16, "Hf": 0.8, "Gd": 0.02, "Y": 0.02}, "threshold_shift_V": -1.37, "largest_force_left_eV_per_angstrom": 0.072, "dopants": {"Gd": {"effective_coordination_number": 5.5, "oxygen_bond_angstrom": 2.296, "share_of_its_oxygens_on_Si": 0.58, "share_of_its_oxygens_on_Hf": 0.54}, "Y": {"effective_coordination_number": 5.15, "oxygen_bond_angstrom": 2.243, "share_of_its_oxygens_on_Si": 0.5, "share_of_its_oxygens_on_Hf": 0.55}}, "Si_O_Si_bridges": 39, "oxygens_on_one_Si": 18, "O_O_bonds": 0}, "structure_from_the_learned_potentials": {"cell_angstrom": [10.5, 10.5, 29.0], "elements": "Si O Si Si Si O O O O Si O O Si O O O O O Si O O Si O O Si Si O Si O Si O O O O Si O O Si O Si O O O Si Si O Si Si Si O Si O O O Si O O O O O O O O Si O O O O O Si O O O Hf Hf Hf Hf Hf Hf O Hf O Hf O O O O O Hf Hf O O O O Hf O O O Hf O O O O O Hf O O O O Hf Hf Hf Hf O O O O O O O O Hf O Hf O O O Hf O O O O Hf O O O O Hf O Hf O O Hf O Gd Y O O Gd O Gd O O Y Gd O O O O Y O O O Y", "tags": "11110110001110111110001100100110001001000111100100111100011001000011011112122121111121212221122221111212121121221211221111211221112211222222122211111111111111111111", "positions_angstrom": [[0.304, 8.278, 11.062], [10.416, 4.781, 14.611], [4.64, 4.834, 11.695], [2.68, 7.931, 9.154], [8.864, 7.868, 6.205], [9.796, 1.957, 11.671], [3.424, 8.962, 16.168], [5.533, 2.681, 6.542], [7.373, 4.471, 5.902], [2.384, 2.802, 8.758], [8.166, 5.174, 16.064], [9.256, 3.962, 10.111], [6.58, 9.673, 11.095], [10.433, 10.126, 8.433], [3.419, 9.378, 9.228], [8.791, 1.076, 9.656], [9.607, 7.758, 10.097], [3.285, 1.6, 9.541], [8.174, 7.538, 9.316], [9.747, 3.645, 5.253], [7.304, 3.575, 8.346], [9.928, 2.061, 5.634], [3.16, 5.443, 11.936], [0.529, 4.089, 12.107], [4.35, 5.27, 8.662], [6.373, 3.944, 7.053], [1.802, 7.9, 10.528], [0.784, 9.171, 7.421], [3.167, 4.187, 8.543], [6.73, 5.87, 16.51], [8.572, 6.672, 13.974], [6.188, 0.344, 5.524], [8.029, 0.079, 7.369], [1.421, 7.861, 8.107], [10.495, 3.283, 10.858], [2.064, 2.247, 7.294], [4.922, 0.519, 7.876], [5.205, 10.134, 13.689], [10.311, 8.581, 6.284], [8.949, 4.845, 6.035], [3.718, 6.763, 8.742], [3.757, 3.34, 14.812], [0.499, 7.809, 12.593], [8.463, 4.59, 8.887], [4.237, 0.286, 9.296], [1.906, 10.106, 6.738], [2.13, 1.106, 6.161], [9.3, 0.524, 11.087], [5.07, 1.144, 6.376], [5.334, 5.141, 7.394], [2.34, 9.942, 16.797], [5.864, 9.404, 14.983], [5.738, 5.303, 12.776], [7.817, 5.972, 9.428], [7.746, 10.481, 5.763], [3.649, 1.097, 5.578], [9.071, 6.394, 5.53], [5.077, 5.038, 10.089], [1.358, 1.443, 13.19], [9.815, 1.931, 7.262], [0.899, 1.515, 5.163], [3.6, 10.112, 13.377], [9.45, 4.824, 7.592], [9.256, 0.728, 8.201], [8.181, 7.773, 7.69], [7.981, 8.925, 5.323], [7.946, 10.404, 11.694], [7.086, 8.509, 10.06], [8.751, 1.072, 5.046], [8.854, 5.205, 14.518], [4.642, 3.209, 11.991], [1.082, 2.901, 9.72], [1.888, 6.342, 20.288], [7.012, 9.134, 23.525], [5.295, 9.005, 16.996], [8.762, 6.55, 22.426], [5.259, 1.298, 22.423], [3.618, 4.924, 19.768], [5.26, 6.547, 22.427], [8.936, 9.212, 19.62], [6.94, 4.95, 19.924], [8.871, 1.086, 20.417], [7.189, 0.008, 19.781], [5.208, 6.146, 20.353], [1.758, 10.429, 23.894], [7.241, 1.518, 18.491], [0.015, 5.141, 21.947], [8.19, 3.884, 13.809], [0.011, 9.137, 23.526], [1.76, 6.548, 22.43], [0.007, 10.39, 21.942], [0.06, 6.602, 18.396], [10.482, 1.044, 18.145], [3.508, 10.386, 21.939], [0.011, 3.884, 23.528], [7.011, 2.411, 22.136], [1.758, 2.735, 23.951], [3.203, 5.928, 18.031], [10.084, 0.003, 16.273], [1.599, 9.063, 19.976], [1.782, 1.164, 20.252], [8.762, 7.986, 23.953], [0.229, 3.756, 17.981], [5.26, 10.427, 23.896], [5.404, 2.198, 17.899], [0.011, 7.667, 22.135], [1.07, 9.035, 17.356], [2.709, 0.543, 17.98], [8.758, 10.427, 23.9], [1.921, 7.499, 18.629], [8.762, 1.299, 22.425], [3.511, 9.134, 23.524], [10.428, 5.03, 19.669], [1.76, 7.988, 23.954], [6.566, 8.98, 18.63], [6.454, 3.098, 16.574], [7.012, 10.384, 21.94], [3.51, 7.66, 22.138], [3.36, 3.235, 17.724], [8.652, 6.316, 20.277], [2.429, 5.942, 15.105], [3.359, 10.209, 19.814], [0.01, 2.418, 22.133], [10.478, 10.392, 19.86], [8.642, 3.931, 19.472], [7.011, 7.661, 22.136], [8.757, 5.176, 23.897], [3.501, 4.8, 16.148], [5.172, 0.734, 20.129], [9.796, 9.925, 14.334], [5.26, 2.735, 23.95], [3.506, 5.134, 21.944], [1.632, 2.442, 18.526], [5.339, 3.69, 19.482], [7.008, 5.135, 21.942], [3.509, 2.412, 22.136], [5.258, 5.176, 23.9], [3.509, 3.883, 23.527], [8.762, 2.735, 23.953], [1.758, 1.3, 22.422], [1.816, 3.84, 19.955], [5.261, 7.986, 23.95], [7.01, 3.882, 23.525], [1.76, 5.178, 23.906], [8.42, 7.647, 18.284], [10.175, 2.685, 13.86], [0.033, 9.94, 11.24], [5.976, 9.193, 12.519], [5.984, 3.571, 14.038], [5.409, 5.349, 15.77], [1.498, 5.821, 13.182], [8.74, 9.132, 16.623], [5.568, 1.215, 13.672], [3.444, 1.945, 13.164], [1.348, 9.86, 13.532], [6.883, 5.803, 18.116], [5.167, 0.412, 17.137], [3.808, 8.641, 18.676], [6.799, 7.477, 16.316], [7.962, 8.598, 14.586], [5.449, 0.105, 10.383], [9.421, 1.812, 15.748], [1.578, 0.262, 15.619], [8.629, 2.931, 17.458]]}, "structure_after_r2SCAN": {"cell_angstrom": [10.5, 10.5, 29.0], "elements": "Si O Si Si Si O O O O Si O O Si O O O O O Si O O Si O O Si Si O Si O Si O O O O Si O O Si O Si O O O Si Si O Si Si Si O Si O O O Si O O O O O O O O Si O O O O O Si O O O Hf Hf Hf Hf Hf Hf O Hf O Hf O O O O O Hf Hf O O O O Hf O O O Hf O O O O O Hf O O O O Hf Hf Hf Hf O O O O O O O O Hf O Hf O O O Hf O O O O Hf O O O O Hf O Hf O O Hf O Gd Y O O Gd O Gd O O Y Gd O O O O Y O O O Y", "tags": "11110110001110111110001100100110001001000111100100111100011001000011011112122121111121212221122221111212121121221211221111211221112211222222122211111111111111111111", "positions_angstrom": [[0.274, 8.246, 11.048], [10.37, 4.624, 14.687], [4.602, 4.851, 11.706], [2.678, 7.93, 9.16], [8.864, 7.868, 6.205], [9.791, 1.926, 11.666], [3.372, 8.857, 16.112], [5.533, 2.681, 6.542], [7.373, 4.471, 5.902], [2.384, 2.802, 8.758], [8.049, 5.044, 16.047], [9.282, 3.964, 10.118], [6.563, 9.656, 11.092], [10.433, 10.126, 8.433], [3.418, 9.377, 9.23], [8.777, 1.074, 9.651], [9.601, 7.726, 10.06], [3.278, 1.594, 9.534], [8.155, 7.519, 9.308], [9.747, 3.645, 5.253], [7.304, 3.575, 8.346], [9.928, 2.061, 5.634], [3.175, 5.577, 11.955], [0.569, 4.01, 12.141], [4.35, 5.27, 8.662], [6.373, 3.944, 7.053], [1.785, 7.927, 10.525], [0.784, 9.171, 7.421], [3.167, 4.187, 8.543], [6.622, 5.744, 16.514], [8.596, 6.548, 13.988], [6.188, 0.344, 5.524], [8.029, 0.079, 7.369], [1.421, 7.861, 8.107], [10.503, 3.251, 10.875], [2.064, 2.247, 7.294], [4.922, 0.519, 7.876], [5.197, 10.083, 13.684], [10.311, 8.581, 6.284], [8.949, 4.845, 6.035], [3.718, 6.763, 8.742], [3.624, 3.237, 14.83], [0.429, 7.736, 12.566], [8.471, 4.579, 8.896], [4.234, 0.284, 9.294], [1.906, 10.106, 6.738], [2.13, 1.106, 6.161], [9.277, 0.506, 11.079], [5.07, 1.144, 6.376], [5.334, 5.141, 7.394], [2.274, 9.785, 16.808], [5.857, 9.366, 14.985], [5.74, 5.24, 12.78], [7.799, 5.955, 9.426], [7.746, 10.481, 5.763], [3.649, 1.097, 5.578], [9.071, 6.394, 5.53], [5.056, 5.031, 10.1], [1.308, 1.325, 13.205], [9.815, 1.931, 7.262], [0.899, 1.515, 5.163], [3.594, 10.045, 13.386], [9.45, 4.824, 7.592], [9.256, 0.728, 8.201], [8.181, 7.773, 7.69], [7.981, 8.925, 5.323], [7.914, 10.408, 11.68], [7.077, 8.496, 10.055], [8.751, 1.072, 5.046], [8.815, 5.072, 14.541], [4.474, 3.233, 11.997], [1.081, 2.893, 9.717], [1.804, 6.172, 20.297], [6.913, 8.946, 23.521], [5.222, 8.905, 16.966], [8.663, 6.362, 22.422], [5.161, 1.11, 22.419], [3.524, 4.753, 19.796], [5.161, 6.359, 22.423], [8.832, 9.058, 19.627], [6.844, 4.811, 19.924], [8.774, 0.918, 20.415], [7.089, -0.151, 19.786], [5.107, 5.975, 20.36], [1.66, 10.241, 23.89], [7.129, 1.354, 18.502], [-0.084, 4.953, 21.943], [8.168, 3.763, 13.791], [-0.088, 8.949, 23.522], [1.661, 6.36, 22.426], [-0.092, 10.202, 21.938], [-0.005, 6.413, 18.414], [10.393, 0.866, 18.155], [3.41, 10.198, 21.935], [-0.088, 3.696, 23.524], [6.913, 2.223, 22.132], [1.659, 2.547, 23.947], [3.113, 5.754, 18.063], [10.016, -0.131, 16.282], [1.495, 8.894, 19.953], [1.678, 0.984, 20.265], [8.663, 7.798, 23.949], [0.141, 3.577, 18.02], [5.161, 10.239, 23.892], [5.312, 2.059, 17.92], [-0.087, 7.479, 22.132], [1.012, 8.84, 17.322], [2.605, 0.376, 18.014], [8.66, 10.239, 23.896], [1.828, 7.33, 18.642], [8.663, 1.111, 22.421], [3.412, 8.946, 23.52], [10.336, 4.854, 19.682], [1.662, 7.8, 23.95], [6.475, 8.866, 18.589], [6.359, 2.96, 16.601], [6.914, 10.196, 21.936], [3.411, 7.472, 22.134], [3.264, 3.061, 17.752], [8.563, 6.139, 20.286], [2.357, 5.855, 15.198], [3.253, 10.029, 19.816], [-0.089, 2.23, 22.129], [10.369, 10.228, 19.879], [8.534, 3.785, 19.468], [6.913, 7.473, 22.132], [8.659, 4.988, 23.893], [3.402, 4.663, 16.203], [5.068, 0.548, 20.132], [9.742, 9.797, 14.349], [5.162, 2.547, 23.946], [3.408, 4.946, 21.94], [1.544, 2.273, 18.56], [5.253, 3.542, 19.494], [6.909, 4.947, 21.938], [3.411, 2.224, 22.132], [5.16, 4.988, 23.896], [3.41, 3.695, 23.523], [8.663, 2.547, 23.949], [1.659, 1.112, 22.418], [1.732, 3.664, 19.977], [5.162, 7.798, 23.946], [6.912, 3.694, 23.521], [1.662, 4.99, 23.902], [8.354, 7.482, 18.265], [10.129, 2.561, 13.902], [-0.015, 9.901, 11.226], [5.965, 9.147, 12.507], [5.933, 3.487, 14.059], [5.288, 5.21, 15.803], [1.463, 5.77, 13.235], [8.687, 8.983, 16.612], [5.543, 1.169, 13.623], [3.375, 1.875, 13.161], [1.342, 9.732, 13.565], [6.769, 5.668, 18.119], [5.041, 0.297, 17.139], [3.698, 8.495, 18.636], [6.696, 7.346, 16.279], [7.927, 8.467, 14.585], [5.439, 0.101, 10.388], [9.355, 1.67, 15.759], [1.495, 0.153, 15.663], [8.534, 2.752, 17.486]]}, "run_times": ["melt and quench of 2 cells with the learned potential PET-MAD, 64 runs (164 atoms): 1,919 to 4,267 s each on 4 vCPUs (AMD EPYC, Intel Xeon).", "r²SCAN relaxation in VASP, 128 runs (164 atoms): 941 to 3,904 s each on 16 vCPUs (AMD EPYC, Intel Xeon).", "HSE06 single point in VASP, 4 runs (164 atoms): 1,253 to 2,311 s each on 16 vCPUs (AMD EPYC, Intel Xeon)."]}